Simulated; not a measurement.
{"formula": "Ba3BiRu2O9", "space_group": "P-3m1", "property": "orbital make-up of the electronic states", "method": {"name": "r²SCAN, with Löwdin's projections of the states", "program": "our DFT code", "known_error": "In our tests on 61 crystals, our DFT code and VASP agreed within 0.05 eV on a centre and 1 point on a share nine times in ten, but another choice of orbitals often changes a share by 10 to 60% of itself, and typically moves a centre by 0.1 eV, or by 0.3 for an early metal's d and 0.7 for a metal's p."}, "notes": ["Our DFT code projects the states on free atoms' orbitals, made orthogonal by Löwdin's method, and our own script averages over energy, so counts and shares are approximate.", "A shell's centre is the mean energy of the middle 80% of its filled states, over all its element's atoms, and its marks are the means around their 10% and 90% points. Its count includes its share of the bonds, so a formally empty shell has one too.", "What a shell has below the lowest energy that is counted, as in the 2s bands of N, O and F, is left out, so its count can be short.", "Energies are from the Fermi level, and states are counted down to −12 eV, or −17 for Ba 5p and Bi 6s. A shell may have gaps between its marks, so its centre is a mean and needn't be a level. Weight in a distant band can pull a mark far out, and the centre too.", "Densities of states are of both spins, and are converged to about 5%, except beside narrow peaks and in dips. Those at the Fermi level are averaged over about 0.1 eV, so beside a steep edge they take in its tail.", "The rest of the states lies in shells that aren't named, such as most elements' outer s, or in no orbital, as between the atoms. Most metals' empty p shells aren't projected on, so their neighbours' counts and shares take in part of that weight.", "The empty d shell of Ba is projected on for the shares, and not for the counts.", "The d shell of Ba is wide enough to take in part of the neighbours' states, so its weight at the Fermi level can be too high.", "These states are calculated without spin–orbit coupling, which would split Ba 5p and Bi 6p.", "The remaining notes are on the crystal's structure and ground state.", "Without a U, r²SCAN can turn an insulating oxide or halide with moments into a metal.", "The magnetic orders were compared without spin–orbit coupling, which is strong on Ru, and can change which is lowest.", "r²SCAN can give a metal moments that are too large, or that the real one lacks, and can choose the wrong order."], "structure": {"cell": {"a": 5.866, "c": 7.266}, "sites": [["Ba", "1a", 0, 0, 0], ["Ba", "2d", "1/3", "2/3", 0.3222], ["Bi", "1b", 0, 0, 0.5], ["Ru", "2d", "1/3", "2/3", 0.844], ["O", "3e", 0.5, 0, 0], ["O", "6i", 0.1783, 0.8217, 0.6871]], "relaxed_in": "r²SCAN", "starting_structure": "a calculated one from the Alexandria database"}, "values": {"filled_shells": {"Ba 5p": {"electrons_per_atom": 5.9, "centre_eV": -12.28, "lower_mark_eV": -12.6, "upper_mark_eV": -11.3}, "Bi 6s": {"electrons_per_atom": 1.6, "centre_eV": -8.82, "lower_mark_eV": -11.0, "upper_mark_eV": -1.5}, "Bi 6p": {"electrons_per_atom": 1.2, "centre_eV": -5.74, "lower_mark_eV": -7.1, "upper_mark_eV": -2.8}, "Ru 4d": {"electrons_per_atom": 5.7, "centre_eV": -4.25, "lower_mark_eV": -6.8, "upper_mark_eV": -0.7}, "O 2p": {"electrons_per_atom": 5.0, "centre_eV": -3.67, "lower_mark_eV": -6.3, "upper_mark_eV": -1.7}}, "states_at_the_fermi_level_per_eV_per_atom": 0.2, "mean_states_per_eV_per_atom_in_ranges_from_the_fermi_level": {"−1.5 to 0 eV": 0.28, "−0.3 to 0 eV": 0.22, "0 to 0.3 eV": 0.17, "0 to 1.5 eV": 0.25}, "shares_at_the_fermi_level_percent": {"Ru 4d": 67, "O 2p": 27, "Ba 5d": 3, "the rest": 2}, "states_at_the_fermi_level_per_eV_per_atom_of_its_element": {"Ba 5d": 0.035, "Bi 6s": 0.002, "Bi 6p": 0.014, "Ru 4d": 1.01, "O 2p": 0.09}}, "ground_state": {"method": "r²SCAN", "program": "our DFT code", "energy_above_hull_meV_per_atom": 16, "magnetic_order": "antiferromagnetic"}, "notes_on_the_results": {"notes": ["Within 1.5 eV of the Fermi level the density of states, per eV and atom and averaged over about 0.1 eV, is highest (0.62) at −0.90 eV. It stays above half of that from −1.28 to −0.68 eV. Unaveraged, it is under 0.002, as in a gap or a very light band, from about −0.63 to −0.33 eV.", "The remaining notes are on the crystal's structure and ground state.", "Another structure of this formula, a measured one (COD 4030510) in space group C2/c, lies 10 meV per atom below the crystal.", "The ground state's Fermi level lies about 0.3 eV above a gap of about 0.3 eV, with 2 electrons between them for every 30 atoms."]}, "run_times": {"this_property": ["Our DFT code, r²SCAN single point with density of states, 2 runs (30 atoms, 147 k-points, 845-point k-mesh for the density of states, spin-polarised): 87 s to 1.7 min each on 16 vCPUs (Intel Xeon).", "Of these, the runs added for the analysis of the shells (methods run: r²SCAN) used 23 vCPU-minutes.", "Of these, the runs added for the analysis of the Fermi level (methods run: r²SCAN) used 28 vCPU-minutes.", "A calculation may also rest on runs that weren't added for it."]}}